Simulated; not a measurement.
{"formula": "Zn3BeTe4", "space_group": "I-42m", "property": "self-trapping of a carrier as a small polaron", "of": {"carrier": "electron"}, "method": {"name": "r²SCAN+rVV10 supercell at one k-point, searched from several distortions in PBEsol, with the carrier's self-interaction avoided by taking its energy from an orbital of the distorted, neutral cell and its forces from a run with a twentieth of it, and corrected for the cell's size", "program": "VASP 6.6.1, with our DFT code for the permittivities, and pydefect 0.10.1 for the correction", "known_error": "In 34 cases in oxides and halides, of which only three were free holes, it agreed with measurement on whether a carrier traps itself."}, "notes": ["A starting distortion around a single atom was calculated for Zn, and for no other element.", "The values leave out spin–orbit coupling.", "The remaining notes are on the crystal's structure and ground state.", "The gap in r²SCAN+rVV10 is typically 20 to 30% too narrow, by our tests.", "With spin–orbit coupling a gap in r²SCAN+rVV10 is usually too narrow, so it needn't be nearer the real one than the gap without."], "structure": {"cell": {"a": 5.972, "c": 11.918}, "sites": [["Zn", "2a", 0, 0, 0], ["Zn", "4d", 0, 0.5, 0.25], ["Be", "2b", 0, 0, 0.5], ["Te", "8i", 0.2368, 0.2368, 0.3802]], "relaxed_in": "r²SCAN+rVV10", "starting_structure": "a calculated one from the Alexandria database"}, "values": {"trapping_energy_eV": 0.0}, "ground_state": {"method": "r²SCAN+rVV10", "program": "our DFT code", "energy_above_hull_meV_per_atom": 6, "magnetic_order": "none"}, "notes_on_the_results": {"notes": ["The supercell has 48 atoms, and its images lie 11.2 Å apart. In that cell, at one mean-value k-point, away from Γ, VASP relaxed three starting distortions with PBEsol, and then with r²SCAN+rVV10 the lowest that stayed localised and the likeliest that didn't. In r²SCAN+rVV10, at that k-point, the undistorted cell's lowest empty orbital is 48% on Zn, 41% on Te and 11% on Be, counting only what lies within spheres about the atoms, which would miss much of it if it is s-like.", "No self-trapped electron was found. Held on a row of Zn atoms, 7.18 to 8.46 Å apart, that runs right through the supercell and its images, it costs 0.31 eV more than a free electron at the conduction-band bottom, and is on the verge of spreading out. So the trapping energy is given as 0. A large polaron, wider than the cell, isn't ruled out."]}, "run_times": {"this_property": ["Our DFT code, r²SCAN single point, 2 runs (8 atoms): 8 s (200 k-points) and 13 s (75 k-points) on 4 vCPUs.", "Our DFT code, r²SCAN single point with band energies, 2 runs (8 atoms, 75 k-points): 8 s (bands at 25 k-points) and 21 s (bands at 49 k-points) on 4 vCPUs.", "Our DFT code, r²SCAN DFPT Γ-point phonons, permittivity and Born charges with their ground state (8 atoms, 75 k-points, 7×7×7 k-mesh for the density and further k-points of its own for the field's response): 51 s on 16 vCPUs (AMD EPYC).", "pydefect, finite-size charge corrections, 3 runs: 3 s each on 4 vCPUs (AMD EPYC), summing to 9 s."]}}